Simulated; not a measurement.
{"formula": "Ca4SbAsO", "space_group": "I4mm", "property": "large polarons", "method": {"name": "r²SCAN, by Fröhlich's model and Feynman's solution of it, from the band masses, the Born charges and the vibrations at Γ", "program": "dft", "known_error": "In our tests on six simple semiconductors and halides, the electrons' coupling lay within 20% of the value that follows from measurements in five (listed by Devreese, arXiv:cond-mat/0004497) and was half of it in CuCl (whose measured phonon we took from memory), and holes, edges of d or f bands and compounds of Pb, Bi or Po weren't tested."}, "notes": ["Spin–orbit coupling is left out. Where an edge is made of the levels of Sb or As, other than s levels, it can change that carrier's mass severalfold, and the other values change with the mass.", "Masses are in electron masses, at the polar phonons' energy from each band edge, and α is the Fröhlich coupling. The model leaves out short-range forces, which can trap a carrier whatever its α.", "Here k is in the reciprocal vectors of the cell that is given.", "The remaining notes are on the crystal's structure and ground state.", "The gap in r²SCAN is typically 20 to 30% too narrow, by our tests.", "With spin–orbit coupling a gap in r²SCAN is usually too narrow, so it needn't be nearer the real one than the gap without."], "values": {"electron_frohlich_coupling": 0.973, "electron_polaron_binding_meV": 32, "electron_polaron_mass_m_e": 0.34, "hole_frohlich_coupling": 1.22, "hole_polaron_binding_meV": 40, "hole_polaron_mass_m_e": 0.57, "mean_longitudinal_polar_phonon_meV": 32}, "structure": {"cell": {"a": 4.594, "c": 16.121}, "sites": [["Ca", "2a", 0, 0, 0], ["Ca", "2a", 0, 0, 0.3458], ["Ca", "4b", 0, 0.5, 0.1581], ["Sb", "2a", 0, 0, 0.8026], ["As", "2a", 0, 0, 0.5286], ["O", "2a", 0, 0, 0.1462]], "relaxed_in": "r²SCAN", "starting_structure": "a calculated one, made by putting other elements into a structure from the Materials Project or the Crystallography Open Database and relaxing it with the learned potential PET-OMat"}, "ground_state": {"method": "r²SCAN", "program": "dft", "energy_above_hull_meV_per_atom": 1, "magnetic_order": "none"}, "notes_on_the_results": {"notes": ["ε∞ is 7.23 and ε₀ is 18.4, and 1/ε∞ − 1/ε₀, as a mean over directions, is 0.0836. The longitudinal polar modes that screen most lie between 19 and 52 meV.", "Electrons, at the zone-boundary point k = (0, 0, 1): the conductivity mass is 0.28, and α uses ⟨√m⟩² = 0.31. Summed over the polar modes, α is 0.97, and with a mean phonon of 32 meV the length √(ħ/2mω) is 19.6 Å. The polaron is bound by 31.6 meV, and its mass is 0.34. With the band's anisotropy, the coupling is taken to add to the polaron's mass as α = 1.13 would in a round band. By direction and band, the masses run from about 0.20 to 1.0 or more, so one mass stands for them only roughly.", "Holes, at Γ: the conductivity mass is 0.44, and α uses ⟨√m⟩² = 0.48, over 2 bands. Summed over the polar modes, α is 1.22, and with a mean phonon of 32 meV the length √(ħ/2mω) is 15.7 Å. The polaron is bound by 39.6 meV, and its mass is 0.57. With the band's anisotropy, the coupling is taken to add to the polaron's mass as α = 1.45 would in a round band. By direction and band, the masses run from about 0.15 to 1.5 or more, so one mass stands for them only roughly."]}, "run_times": {"this_property": ["r²SCAN DFPT Γ-point phonons, permittivity and Born charges with their ground state (7 atoms, 100 k-points, 600-point k-mesh for the density and further k-points of its own for the field's response): 48 s on 16 vCPUs (AMD EPYC).", "r²SCAN single point with band energies, 2 runs (7 atoms, 75 k-points, bands at 49 k-points): 20 to 21 s each on 4 vCPUs (Intel Xeon).", "Together these used 16 vCPU-minutes."]}}